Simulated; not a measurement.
{"material": "Se in Ru", "family": "solutes and basal stacking faults in ruthenium and titanium", "design": {"metal": "Ru", "solute": "Se"}, "subject": "A solute's effect on the basal stacking fault I₂ of an hcp metal", "method": "The DFT code: r²SCAN with PAW at 420 eV and Gaussian smearing of 0.2 eV, extrapolated to none. Periodic stacks of six basal layers of four atoms, with and without the intrinsic fault I₂, have their atoms relaxed in a fixed cell, on a mesh of 17×17×6 k-points in Ru and 15×15×6 in Ti. A solute's volume comes from the stress in a crystal of 96 atoms, which the learned potential PET-OMat (for Ru) or PET-MAD (for Ti) relaxes first. V, Cr, Mn, Fe and Co are given a starting spin. If that potential finds that a rattle lowers any stack with the solute, all four start from its rattled minima, on a coarser mesh.", "check_against_measurements": {"summary": "No measured slope was found for any hcp metal, so the checks are on others. Five solutes' slopes in Cu and Ag were off by 60% of their size, and the ratio between two pure fcc metals' faults by about 30%. A sixth slope, of Mg in Al (Kritzinger 1967), whose measured change is within its own error, was missed by 36 mJ/m² for each at.%. The one hcp metal with a measured fault, Co, came out with the wrong sign (−75 mJ/m², against 27, Korner 1983), and so isn't offered.", "properties": {"slope of the stacking-fault energy": {"bar": "unchecked", "least_change_taken_as_resolved": "20 mJ/m² per at.%"}}}, "limits": "All is at 0 K. The solute takes the place of a metal atom and lies at random, so it doesn't gather at the fault, and whether it would dissolve or precipitate isn't tested. Each solute has six images of itself two bond lengths away in its layer, with their spins parallel, and the slope is that between 0 and 4.2 at.%. A solute with spin starts from one state in each cell, and no lower one is sought.", "values": [{"property": "volume that one dissolved atom adds", "value": 2.529, "unit": "Å³"}, {"property": "stacking-fault energy of the pure metal", "value": 702.062, "unit": "mJ/m²"}, {"property": "slope of the stacking-fault energy", "value": -54.226, "unit": "mJ/m² per at.%"}], "report": "Ru is hcp here, with a = 2.704 Å, c = 4.262 Å and a bulk modulus of 339 GPa.\nIn the grain, Se (in place of one Ru, 12 neighbours at 2.68–2.75 Å and the next at 3.78) changes the volume by +2.53 Å³, or +19% of one Ru atom's. The learned potential PET-OMat relaxed that cell, and r²SCAN relaxed it further.\nAt 0 K, the intrinsic stacking fault of pure Ru costs 702.1 mJ/m². With Se as a quarter of the first, second or third layer from the fault, it costs 260.2, 480.1 or 688.1. Their mean, 476.1, stands for a random solution of 4.2 at.%, at that solution's own volume, so each at.% changes the fault's energy by -54.23 mJ/m².\nIn the learned potential PET-OMat a rattle lowers at least one of the stacks with Se, so DFT relaxed all four from that potential's rattled minima. Se ends 0.34 Å from the centre of its neighbours with no fault, and 0.05, 0.30 and 0.32 Å with one.", "cells": [{"cell": "clean grain", "k_mesh": [5, 5, 5], "energy_eV": -565507.420461315, "stress_GPa": [[-0.1759, 0.0, -0.0], [0.0, -0.1759, -0.0], [-0.0, -0.0, -0.1115]], "total_site_moment_bohr_magnetons": 0.0, "start_made_by": "the ideal lattice", "start_angstrom": {"symbols": ["Ru", "Ru", "Ru", "Ru", "Ru", "Ru", "Ru", "Ru", "Ru", "Ru", "Ru", "Ru", "Ru", "Ru", "Ru", "Ru", "Ru", "Ru", "Ru", "Ru", "Ru", "Ru", "Ru", "Ru", "Ru", "Ru", "Ru", "Ru", "Ru", "Ru", "Ru", "Ru", "Ru", "Ru", "Ru", "Ru", "Ru", "Ru", "Ru", "Ru", "Ru", "Ru", "Ru", "Ru", "Ru", "Ru", "Ru", "Ru", "Ru", "Ru", "Ru", "Ru", "Ru", "Ru", "Ru", "Ru", "Ru", "Ru", "Ru", "Ru", "Ru", "Ru", "Ru", "Ru", "Ru", "Ru", "Ru", "Ru", "Ru", "Ru", "Ru", "Ru", "Ru", "Ru", "Ru", "Ru", "Ru", "Ru", "Ru", "Ru", "Ru", "Ru", "Ru", "Ru", "Ru", "Ru", "Ru", "Ru", "Ru", "Ru", "Ru", "Ru", "Ru", "Ru", "Ru", "Ru"], "cell": [[10.8148, 0.0, 0.0], [-5.4074, 9.365892, 0.0], [0.0, 0.0, 12.7848]], "positions": [[0.0, 0.0, 0.0], [0.0, 1.560982, 2.1308], [0.0, 0.0, 4.2616], [0.0, 1.560982, 6.3924], [0.0, 0.0, 8.5232], [0.0, 1.560982, 10.654], [-1.35185, 2.341473, 0.0], [-1.35185, 3.902455, 2.1308], [-1.35185, 2.341473, 4.2616], [-1.35185, 3.902455, 6.3924], [-1.35185, 2.341473, 8.5232], [-1.35185, 3.902455, 10.654], [-2.7037, 4.682946, 0.0], [-2.7037, 6.243928, 2.1308], [-2.7037, 4.682946, 4.2616], [-2.7037, 6.243928, 6.3924], [-2.7037, 4.682946, 8.5232], [-2.7037, 6.243928, 10.654], [-4.05555, 7.024419, 0.0], [-4.05555, 8.585401, 2.1308], [-4.05555, 7.024419, 4.2616], [-4.05555, 8.585401, 6.3924], [-4.05555, 7.024419, 8.5232], [-4.05555, 8.585401, 10.654], [2.7037, 0.0, 0.0], [2.7037, 1.560982, 2.1308], [2.7037, 0.0, 4.2616], [2.7037, 1.560982, 6.3924], [2.7037, 0.0, 8.5232], [2.7037, 1.560982, 10.654], [1.35185, 2.341473, 0.0], [1.35185, 3.902455, 2.1308], [1.35185, 2.341473, 4.2616], [1.35185, 3.902455, 6.3924], [1.35185, 2.341473, 8.5232], [1.35185, 3.902455, 10.654], [0.0, 4.682946, 0.0], [0.0, 6.243928, 2.1308], [0.0, 4.682946, 4.2616], [0.0, 6.243928, 6.3924], [0.0, 4.682946, 8.5232], [0.0, 6.243928, 10.654], [-1.35185, 7.024419, 0.0], [-1.35185, 8.585401, 2.1308], [-1.35185, 7.024419, 4.2616], [-1.35185, 8.585401, 6.3924], [-1.35185, 7.024419, 8.5232], [-1.35185, 8.585401, 10.654], [5.4074, 0.0, 0.0], [5.4074, 1.560982, 2.1308], [5.4074, 0.0, 4.2616], [5.4074, 1.560982, 6.3924], [5.4074, 0.0, 8.5232], [5.4074, 1.560982, 10.654], [4.05555, 2.341473, 0.0], [4.05555, 3.902455, 2.1308], [4.05555, 2.341473, 4.2616], [4.05555, 3.902455, 6.3924], [4.05555, 2.341473, 8.5232], [4.05555, 3.902455, 10.654], [2.7037, 4.682946, 0.0], [2.7037, 6.243928, 2.1308], [2.7037, 4.682946, 4.2616], [2.7037, 6.243928, 6.3924], [2.7037, 4.682946, 8.5232], [2.7037, 6.243928, 10.654], [1.35185, 7.024419, 0.0], [1.35185, 8.585401, 2.1308], [1.35185, 7.024419, 4.2616], [1.35185, 8.585401, 6.3924], [1.35185, 7.024419, 8.5232], [1.35185, 8.585401, 10.654], [8.1111, 0.0, 0.0], [8.1111, 1.560982, 2.1308], [8.1111, 0.0, 4.2616], [8.1111, 1.560982, 6.3924], [8.1111, 0.0, 8.5232], [8.1111, 1.560982, 10.654], [6.75925, 2.341473, 0.0], [6.75925, 3.902455, 2.1308], [6.75925, 2.341473, 4.2616], [6.75925, 3.902455, 6.3924], [6.75925, 2.341473, 8.5232], [6.75925, 3.902455, 10.654], [5.4074, 4.682946, 0.0], [5.4074, 6.243928, 2.1308], [5.4074, 4.682946, 4.2616], [5.4074, 6.243928, 6.3924], [5.4074, 4.682946, 8.5232], [5.4074, 6.243928, 10.654], [4.05555, 7.024419, 0.0], [4.05555, 8.585401, 2.1308], [4.05555, 7.024419, 4.2616], [4.05555, 8.585401, 6.3924], [4.05555, 7.024419, 8.5232], [4.05555, 8.585401, 10.654]]}, "relaxed_by_dft_angstrom": {"symbols": ["Ru", "Ru", "Ru", "Ru", "Ru", "Ru", "Ru", "Ru", "Ru", "Ru", "Ru", "Ru", "Ru", "Ru", "Ru", "Ru", "Ru", "Ru", "Ru", "Ru", "Ru", "Ru", "Ru", "Ru", "Ru", "Ru", "Ru", "Ru", "Ru", "Ru", "Ru", "Ru", "Ru", "Ru", "Ru", "Ru", "Ru", "Ru", "Ru", "Ru", "Ru", "Ru", "Ru", "Ru", "Ru", "Ru", "Ru", "Ru", "Ru", "Ru", "Ru", "Ru", "Ru", "Ru", "Ru", "Ru", "Ru", "Ru", "Ru", "Ru", "Ru", "Ru", "Ru", "Ru", "Ru", "Ru", "Ru", "Ru", "Ru", "Ru", "Ru", "Ru", "Ru", "Ru", "Ru", "Ru", "Ru", "Ru", "Ru", "Ru", "Ru", "Ru", "Ru", "Ru", "Ru", "Ru", "Ru", "Ru", "Ru", "Ru", "Ru", "Ru", "Ru", "Ru", "Ru", "Ru"], "cell": [[10.8148, 0.0, 0.0], [-5.4074, 9.365892, 0.0], [0.0, 0.0, 12.7848]], "positions": [[-0.0, -0.0, -0.0], [0.0, 1.560982, 2.1308], [-0.0, -0.0, 4.2616], [0.0, 1.560982, 6.3924], [-0.0, -0.0, 8.5232], [0.0, 1.560982, 10.654], [-1.35185, 2.341473, -0.0], [-1.35185, 3.902455, 2.1308], [-1.35185, 2.341473, 4.2616], [-1.35185, 3.902455, 6.3924], [-1.35185, 2.341473, 8.5232], [-1.35185, 3.902455, 10.654], [-2.7037, 4.682946, -0.0], [-2.7037, 6.243928, 2.1308], [-2.7037, 4.682946, 4.2616], [-2.7037, 6.243928, 6.3924], [-2.7037, 4.682946, 8.5232], [-2.7037, 6.243928, 10.654], [-4.05555, 7.024419, -0.0], [-4.05555, 8.585401, 2.1308], [-4.05555, 7.024419, 4.2616], [-4.05555, 8.585401, 6.3924], [-4.05555, 7.024419, 8.5232], [-4.05555, 8.585401, 10.654], [2.7037, -0.0, -0.0], [2.7037, 1.560982, 2.1308], [2.7037, -0.0, 4.2616], [2.7037, 1.560982, 6.3924], [2.7037, -0.0, 8.5232], [2.7037, 1.560982, 10.654], [1.35185, 2.341473, -0.0], [1.35185, 3.902455, 2.1308], [1.35185, 2.341473, 4.2616], [1.35185, 3.902455, 6.3924], [1.35185, 2.341473, 8.5232], [1.35185, 3.902455, 10.654], [-0.0, 4.682946, -0.0], [0.0, 6.243928, 2.1308], [-0.0, 4.682946, 4.2616], [0.0, 6.243928, 6.3924], [-0.0, 4.682946, 8.5232], [0.0, 6.243928, 10.654], [-1.35185, 7.024419, -0.0], [-1.35185, 8.585401, 2.1308], [-1.35185, 7.024419, 4.2616], [-1.35185, 8.585401, 6.3924], [-1.35185, 7.024419, 8.5232], [-1.35185, 8.585401, 10.654], [5.4074, -0.0, -0.0], [5.4074, 1.560982, 2.1308], [5.4074, -0.0, 4.2616], [5.4074, 1.560982, 6.3924], [5.4074, -0.0, 8.5232], [5.4074, 1.560982, 10.654], [4.05555, 2.341473, -0.0], [4.05555, 3.902455, 2.1308], [4.05555, 2.341473, 4.2616], [4.05555, 3.902455, 6.3924], [4.05555, 2.341473, 8.5232], [4.05555, 3.902455, 10.654], [2.7037, 4.682946, -0.0], [2.7037, 6.243928, 2.1308], [2.7037, 4.682946, 4.2616], [2.7037, 6.243928, 6.3924], [2.7037, 4.682946, 8.5232], [2.7037, 6.243928, 10.654], [1.35185, 7.024419, -0.0], [1.35185, 8.585401, 2.1308], [1.35185, 7.024419, 4.2616], [1.35185, 8.585401, 6.3924], [1.35185, 7.024419, 8.5232], [1.35185, 8.585401, 10.654], [8.1111, -0.0, -0.0], [8.1111, 1.560982, 2.1308], [8.1111, -0.0, 4.2616], [8.1111, 1.560982, 6.3924], [8.1111, -0.0, 8.5232], [8.1111, 1.560982, 10.654], [6.75925, 2.341473, -0.0], [6.75925, 3.902455, 2.1308], [6.75925, 2.341473, 4.2616], [6.75925, 3.902455, 6.3924], [6.75925, 2.341473, 8.5232], [6.75925, 3.902455, 10.654], [5.4074, 4.682946, -0.0], [5.4074, 6.243928, 2.1308], [5.4074, 4.682946, 4.2616], [5.4074, 6.243928, 6.3924], [5.4074, 4.682946, 8.5232], [5.4074, 6.243928, 10.654], [4.05555, 7.024419, -0.0], [4.05555, 8.585401, 2.1308], [4.05555, 7.024419, 4.2616], [4.05555, 8.585401, 6.3924], [4.05555, 7.024419, 8.5232], [4.05555, 8.585401, 10.654]]}}, {"cell": "grain with one Se", "site": "in place of one Ru, 12 neighbours at 2.68–2.75 Å and the next at 3.78", "energy_from_the_grain_eV": 0.0, "k_mesh": [5, 5, 5], "energy_eV": -565092.9573751107, "stress_GPa": [[-0.7529, -0.0, -0.0], [-0.0, -0.7529, -0.0], [-0.0, -0.0, -0.9434]], "total_site_moment_bohr_magnetons": 0.0, "start_made_by": "relaxation in the learned potential PET-OMat", "start_angstrom": {"symbols": ["Se", "Ru", "Ru", "Ru", "Ru", "Ru", "Ru", "Ru", "Ru", "Ru", "Ru", "Ru", "Ru", "Ru", "Ru", "Ru", "Ru", "Ru", "Ru", "Ru", "Ru", "Ru", "Ru", "Ru", "Ru", "Ru", "Ru", "Ru", "Ru", "Ru", "Ru", "Ru", "Ru", "Ru", "Ru", "Ru", "Ru", "Ru", "Ru", "Ru", "Ru", "Ru", "Ru", "Ru", "Ru", "Ru", "Ru", "Ru", "Ru", "Ru", "Ru", "Ru", "Ru", "Ru", "Ru", "Ru", "Ru", "Ru", "Ru", "Ru", "Ru", "Ru", "Ru", "Ru", "Ru", "Ru", "Ru", "Ru", "Ru", "Ru", "Ru", "Ru", "Ru", "Ru", "Ru", "Ru", "Ru", "Ru", "Ru", "Ru", "Ru", "Ru", "Ru", "Ru", "Ru", "Ru", "Ru", "Ru", "Ru", "Ru", "Ru", "Ru", "Ru", "Ru", "Ru", "Ru"], "cell": [[10.8148, 0.0, 0.0], [-5.4074, 9.365892, 0.0], [0.0, 0.0, 12.7848]], "positions": [[0.000944, 0.003896, 0.004883], [0.000944, 1.581116, 2.167922], [0.000944, 0.003896, 4.260984], [0.000944, 1.562626, 6.397283], [0.000944, 0.003896, 8.533582], [0.000944, 1.581116, 10.626644], [-1.381166, 2.386886, 0.004883], [-1.35151, 3.910843, 2.145372], [-1.35354, 2.34707, 4.272115], [-1.35148, 3.907408, 6.397283], [-1.35354, 2.34707, 8.522451], [-1.35151, 3.910843, 10.649194], [-2.696179, 4.69064, 0.004883], [-2.699168, 6.245056, 2.145372], [-2.703045, 4.686676, 4.269354], [-2.702128, 6.2468, 6.397283], [-2.703045, 4.686676, 8.525212], [-2.699168, 6.245056, 10.649194], [-4.033782, 6.981351, 0.004883], [-4.040544, 8.581179, 2.167922], [-4.05445, 7.025184, 4.272115], [-4.056557, 8.590424, 6.397283], [-4.05445, 7.025184, 8.522451], [-4.040544, 8.581179, 10.626644], [2.755728, 0.009344, 0.004883], [2.702385, 1.563574, 2.134859], [2.707433, 0.005327, 4.272115], [2.704372, 1.564721, 6.397283], [2.707433, 0.005327, 8.522451], [2.702385, 1.563574, 10.659707], [1.383054, 2.386886, 0.004883], [1.353398, 3.910843, 2.145372], [1.355428, 2.34707, 4.272115], [1.353368, 3.907408, 6.397283], [1.355428, 2.34707, 8.522451], [1.353398, 3.910843, 10.649194], [0.000944, 4.683232, 0.004883], [0.000944, 6.247824, 2.134449], [0.000944, 4.690287, 4.269079], [0.000944, 6.247824, 6.397283], [0.000944, 4.690287, 8.525487], [0.000944, 6.247824, 10.660117], [-1.354033, 7.030121, 0.004883], [-1.346715, 8.587575, 2.145372], [-1.347923, 7.026593, 4.269079], [-1.349705, 8.589266, 6.397283], [-1.347923, 7.026593, 8.525487], [-1.346715, 8.587575, 10.649194], [5.408344, -0.003698, 0.004883], [5.408344, 1.566312, 2.140091], [5.408344, 0.00423, 4.269354], [5.408344, 1.566359, 6.397283], [5.408344, 0.00423, 8.525212], [5.408344, 1.566312, 10.654475], [4.057987, 2.346231, 0.004883], [4.057735, 3.905635, 2.140091], [4.054926, 2.344464, 4.267278], [4.057776, 3.905611, 6.397283], [4.054926, 2.344464, 8.527288], [4.057735, 3.905635, 10.654475], [2.698067, 4.69064, 0.004883], [2.701056, 6.245056, 2.145372], [2.704933, 4.686676, 4.269354], [2.704016, 6.2468, 6.397283], [2.704933, 4.686676, 8.525212], [2.701056, 6.245056, 10.649194], [1.355921, 7.030121, 0.004883], [1.348603, 8.587575, 2.145372], [1.349811, 7.026593, 4.269079], [1.351593, 8.589266, 6.397283], [1.349811, 7.026593, 8.525487], [1.348603, 8.587575, 10.649194], [8.06096, 0.009344, 0.004883], [8.114303, 1.563574, 2.134859], [8.109255, 0.005327, 4.272115], [8.112316, 1.564721, 6.397283], [8.109255, 0.005327, 8.522451], [8.114303, 1.563574, 10.659707], [6.758701, 2.346231, 0.004883], [6.758953, 3.905635, 2.140091], [6.761762, 2.344464, 4.267278], [6.758912, 3.905611, 6.397283], [6.761762, 2.344464, 8.527288], [6.758953, 3.905635, 10.654475], [5.408344, 4.685119, 0.004883], [5.408344, 6.250433, 2.134859], [5.408344, 4.688654, 4.267278], [5.408344, 6.248139, 6.397283], [5.408344, 4.688654, 8.527288], [5.408344, 6.250433, 10.659707], [4.03567, 6.981351, 0.004883], [4.042432, 8.581179, 2.167922], [4.056338, 7.025184, 4.272115], [4.058445, 8.590424, 6.397283], [4.056338, 7.025184, 8.522451], [4.042432, 8.581179, 10.626644]]}, "relaxed_by_dft_angstrom": {"symbols": ["Se", "Ru", "Ru", "Ru", "Ru", "Ru", "Ru", "Ru", "Ru", "Ru", "Ru", "Ru", "Ru", "Ru", "Ru", "Ru", "Ru", "Ru", "Ru", "Ru", "Ru", "Ru", "Ru", "Ru", "Ru", "Ru", "Ru", "Ru", "Ru", "Ru", "Ru", "Ru", "Ru", "Ru", "Ru", "Ru", "Ru", "Ru", "Ru", "Ru", "Ru", "Ru", "Ru", "Ru", "Ru", "Ru", "Ru", "Ru", "Ru", "Ru", "Ru", "Ru", "Ru", "Ru", "Ru", "Ru", "Ru", "Ru", "Ru", "Ru", "Ru", "Ru", "Ru", "Ru", "Ru", "Ru", "Ru", "Ru", "Ru", "Ru", "Ru", "Ru", "Ru", "Ru", "Ru", "Ru", "Ru", "Ru", "Ru", "Ru", "Ru", "Ru", "Ru", "Ru", "Ru", "Ru", "Ru", "Ru", "Ru", "Ru", "Ru", "Ru", "Ru", "Ru", "Ru", "Ru"], "cell": [[10.8148, 0.0, 0.0], [-5.4074, 9.365892, 0.0], [0.0, 0.0, 12.7848]], "positions": [[0.000944, 0.003896, 0.004883], [0.000944, 1.583029, 2.164705], [0.000944, 0.003896, 4.260548], [0.000944, 1.564484, 6.397283], [0.000944, 0.003896, 8.534018], [0.000944, 1.583029, 10.629861], [-1.38611, 2.383962, 0.004883], [-1.353206, 3.90898, 2.142687], [-1.354902, 2.348514, 4.271007], [-1.35242, 3.907998, 6.397283], [-1.354902, 2.348514, 8.523559], [-1.353206, 3.90898, 10.651879], [-2.699273, 4.688853, 0.004883], [-2.70163, 6.244518, 2.142687], [-2.702796, 4.686819, 4.27154], [-2.702087, 6.24569, 6.397283], [-2.702796, 4.686819, 8.523026], [-2.70163, 6.244518, 10.651879], [-4.038786, 6.978531, 0.004883], [-4.038887, 8.580222, 2.164705], [-4.053881, 7.023283, 4.271007], [-4.054947, 8.589495, 6.397283], [-4.053881, 7.023283, 8.523559], [-4.038887, 8.580222, 10.629861], [2.755668, 0.015088, 0.004883], [2.704916, 1.565035, 2.139557], [2.709365, 0.005785, 4.271007], [2.702779, 1.563802, 6.397283], [2.709365, 0.005785, 8.523559], [2.704916, 1.565035, 10.655009], [1.387998, 2.383962, 0.004883], [1.355094, 3.90898, 2.142687], [1.35679, 2.348514, 4.271007], [1.354308, 3.907998, 6.397283], [1.35679, 2.348514, 8.523559], [1.355094, 3.90898, 10.651879], [0.000944, 4.682096, 0.004883], [0.000944, 6.247824, 2.137483], [0.000944, 4.687179, 4.266643], [0.000944, 6.247824, 6.397283], [0.000944, 4.687179, 8.527923], [0.000944, 6.247824, 10.657083], [-1.355017, 7.030689, 0.004883], [-1.34748, 8.589975, 2.142687], [-1.350614, 7.028147, 4.266643], [-1.348723, 8.589785, 6.397283], [-1.350614, 7.028147, 8.527923], [-1.34748, 8.589975, 10.651879], [5.408344, -0.000125, 0.004883], [5.408344, 1.565714, 2.141067], [5.408344, 0.003943, 4.27154], [5.408344, 1.567221, 6.397283], [5.408344, 0.003943, 8.523026], [5.408344, 1.565714, 10.653499], [4.055014, 2.344515, 0.004883], [4.057218, 3.905934, 2.141067], [4.053166, 2.343448, 4.267265], [4.058523, 3.90518, 6.397283], [4.053166, 2.343448, 8.527301], [4.057218, 3.905934, 10.653499], [2.701161, 4.688853, 0.004883], [2.703518, 6.244518, 2.142687], [2.704684, 4.686819, 4.27154], [2.703975, 6.24569, 6.397283], [2.704684, 4.686819, 8.523026], [2.703518, 6.244518, 10.651879], [1.356905, 7.030689, 0.004883], [1.349368, 8.589975, 2.142687], [1.352502, 7.028147, 4.266643], [1.350611, 8.589785, 6.397283], [1.352502, 7.028147, 8.527923], [1.349368, 8.589975, 10.651879], [8.06102, 0.015088, 0.004883], [8.111772, 1.565035, 2.139557], [8.107323, 0.005785, 4.271007], [8.113909, 1.563802, 6.397283], [8.107323, 0.005785, 8.523559], [8.111772, 1.565035, 10.655009], [6.761674, 2.344515, 0.004883], [6.75947, 3.905934, 2.141067], [6.763522, 2.343448, 4.267265], [6.758165, 3.90518, 6.397283], [6.763522, 2.343448, 8.527301], [6.75947, 3.905934, 10.653499], [5.408344, 4.688551, 0.004883], [5.408344, 6.247511, 2.139557], [5.408344, 4.690686, 4.267265], [5.408344, 6.249977, 6.397283], [5.408344, 4.690686, 8.527301], [5.408344, 6.247511, 10.655009], [4.040674, 6.978531, 0.004883], [4.040775, 8.580222, 2.164705], [4.055769, 7.023283, 4.271007], [4.056835, 8.589495, 6.397283], [4.055769, 7.023283, 8.523559], [4.040775, 8.580222, 10.629861]]}}, {"cell": "close-packed stack, pure, with no fault", "k_mesh": [17, 17, 6], "energy_eV": -141376.86864928063, "stress_GPa": [[-0.0061, -0.0, -0.0], [-0.0, -0.0061, 0.0], [-0.0, 0.0, -0.0593]], "total_site_moment_bohr_magnetons": 0.0, "start_made_by": "the ideal lattice", "start_angstrom": {"symbols": ["Ru", "Ru", "Ru", "Ru", "Ru", "Ru", "Ru", "Ru", "Ru", "Ru", "Ru", "Ru", "Ru", "Ru", "Ru", "Ru", "Ru", "Ru", "Ru", "Ru", "Ru", "Ru", "Ru", "Ru"], "cell": [[5.408, 0.0, 0.0], [2.704, 4.683465, 0.0], [0.0, 0.0, 12.786]], "positions": [[0.0, 0.0, 0.0], [6.76, 3.902888, 2.131], [1.352, 2.341733, 0.0], [5.408, 1.561155, 2.131], [2.704, 0.0, 0.0], [4.056, 3.902888, 2.131], [4.056, 2.341733, 0.0], [2.704, 1.561155, 2.131], [0.0, 0.0, 4.262], [6.76, 3.902888, 6.393], [1.352, 2.341733, 4.262], [5.408, 1.561155, 6.393], [2.704, 0.0, 4.262], [4.056, 3.902888, 6.393], [4.056, 2.341733, 4.262], [2.704, 1.561155, 6.393], [0.0, 0.0, 8.524], [6.76, 3.902888, 10.655], [1.352, 2.341733, 8.524], [5.408, 1.561155, 10.655], [2.704, 0.0, 8.524], [4.056, 3.902888, 10.655], [4.056, 2.341733, 8.524], [2.704, 1.561155, 10.655]]}, "relaxed_by_dft_angstrom": {"symbols": ["Ru", "Ru", "Ru", "Ru", "Ru", "Ru", "Ru", "Ru", "Ru", "Ru", "Ru", "Ru", "Ru", "Ru", "Ru", "Ru", "Ru", "Ru", "Ru", "Ru", "Ru", "Ru", "Ru", "Ru"], "cell": [[5.408, 0.0, 0.0], [2.704, 4.683465, 0.0], [0.0, 0.0, 12.786]], "positions": [[-0.0, 0.0, -0.0], [6.76, 3.902888, 2.131], [1.352, 2.341733, -0.0], [5.408, 1.561155, 2.131], [2.704, 0.0, -0.0], [4.056, 3.902888, 2.131], [4.056, 2.341733, -0.0], [2.704, 1.561155, 2.131], [-0.0, 0.0, 4.262], [6.76, 3.902888, 6.393], [1.352, 2.341733, 4.262], [5.408, 1.561155, 6.393], [2.704, 0.0, 4.262], [4.056, 3.902888, 6.393], [4.056, 2.341733, 4.262], [2.704, 1.561155, 6.393], [-0.0, 0.0, 8.524], [6.76, 3.902888, 10.655], [1.352, 2.341733, 8.524], [5.408, 1.561155, 10.655], [2.704, 0.0, 8.524], [4.056, 3.902888, 10.655], [4.056, 2.341733, 8.524], [2.704, 1.561155, 10.655]]}}, {"cell": "close-packed stack, pure, with a fault", "k_mesh": [17, 17, 6], "energy_eV": -141375.7587891387, "stress_GPa": [[0.8181, -0.0008, 0.0001], [-0.0008, 0.8171, -0.0001], [0.0001, -0.0001, -4.6224]], "total_site_moment_bohr_magnetons": 0.0, "start_made_by": "the ideal lattice", "start_angstrom": {"symbols": ["Ru", "Ru", "Ru", "Ru", "Ru", "Ru", "Ru", "Ru", "Ru", "Ru", "Ru", "Ru", "Ru", "Ru", "Ru", "Ru", "Ru", "Ru", "Ru", "Ru", "Ru", "Ru", "Ru", "Ru"], "cell": [[5.408, 0.0, 0.0], [2.704, 4.683465, 0.0], [-1.352, 0.780578, 12.786]], "positions": [[0.0, 0.0, 0.0], [6.76, 3.902888, 2.131], [1.352, 2.341733, 0.0], [5.408, 1.561155, 2.131], [2.704, 0.0, 0.0], [4.056, 3.902888, 2.131], [4.056, 2.341733, 0.0], [2.704, 1.561155, 2.131], [2.704, 4.683465, 4.262], [1.352, 3.902888, 6.393], [1.352, 2.341733, 4.262], [0.0, 1.561155, 6.393], [5.408, 4.683465, 4.262], [4.056, 3.902888, 6.393], [4.056, 2.341733, 4.262], [2.704, 1.561155, 6.393], [2.704, 4.683465, 8.524], [1.352, 3.902888, 10.655], [1.352, 2.341733, 8.524], [0.0, 1.561155, 10.655], [5.408, 4.683465, 8.524], [4.056, 3.902888, 10.655], [4.056, 2.341733, 8.524], [2.704, 1.561155, 10.655]]}, "relaxed_by_dft_angstrom": {"symbols": ["Ru", "Ru", "Ru", "Ru", "Ru", "Ru", "Ru", "Ru", "Ru", "Ru", "Ru", "Ru", "Ru", "Ru", "Ru", "Ru", "Ru", "Ru", "Ru", "Ru", "Ru", "Ru", "Ru", "Ru"], "cell": [[5.408, 0.0, 0.0], [2.704, 4.683465, 0.0], [-1.352, 0.780578, 12.786]], "positions": [[3.4e-05, -2e-05, 0.042559], [6.760016, 3.902878, 2.158645], [1.352034, 2.341713, 0.042559], [5.408016, 1.561146, 2.158645], [2.704034, -2e-05, 0.042559], [4.056016, 3.902878, 2.158645], [4.056034, 2.341713, 0.042559], [2.704016, 1.561146, 2.158645], [2.704011, 4.683459, 4.260442], [1.351989, 3.902894, 6.394558], [1.352011, 2.341726, 4.260442], [-1.1e-05, 1.561162, 6.394558], [5.408011, 4.683459, 4.260442], [4.055989, 3.902894, 6.394558], [4.056011, 2.341726, 4.260442], [2.703989, 1.561162, 6.394558], [2.703984, 4.683475, 8.496355], [1.351966, 3.902908, 10.612441], [1.351984, 2.341742, 8.496355], [-3.4e-05, 1.561175, 10.612441], [5.407984, 4.683475, 8.496355], [4.055966, 3.902908, 10.612441], [4.055984, 2.341742, 8.496355], [2.703966, 1.561175, 10.612441]]}}, {"cell": "close-packed stack, one Se, with no fault", "k_mesh": [13, 13, 5], "energy_eV": -140962.14000488317, "stress_GPa": [[-0.6036, 0.3071, 0.0], [0.3071, -0.3308, 0.0], [0.0, 0.0, -1.0324]], "total_site_moment_bohr_magnetons": 0.0, "start_made_by": "relaxation in the learned potential PET-OMat", "start_angstrom": {"symbols": ["Se", "Ru", "Ru", "Ru", "Ru", "Ru", "Ru", "Ru", "Ru", "Ru", "Ru", "Ru", "Ru", "Ru", "Ru", "Ru", "Ru", "Ru", "Ru", "Ru", "Ru", "Ru", "Ru", "Ru"], "cell": [[5.422, 0.0, 0.0], [2.711, 4.69559, 0.0], [0.0, 0.0, 12.819]], "positions": [[-0.191386, 0.215343, -0.005566], [6.776805, 3.868442, 2.179672], [1.355569, 2.282783, -0.005566], [5.412773, 1.559316, 2.198645], [2.706031, -0.041763, -0.005566], [4.066297, 3.890649, 2.184159], [4.014791, 2.391442, -0.005566], [2.706232, 1.534833, 2.133968], [-0.002788, -0.024167, 4.272124], [6.778846, 3.888701, 6.403934], [1.361987, 2.319084, 4.285852], [5.418981, 1.538685, 6.403934], [2.711695, -0.021559, 4.282488], [4.061852, 3.89231, 6.403934], [4.053479, 2.325117, 4.286956], [2.709294, 1.537379, 6.403934], [-0.002788, -0.024167, 8.535743], [6.776805, 3.868442, 10.628195], [1.361987, 2.319084, 8.522016], [5.412773, 1.559316, 10.609222], [2.711695, -0.021559, 8.525379], [4.066297, 3.890649, 10.623708], [4.053479, 2.325117, 8.520911], [2.706232, 1.534833, 10.673899]]}, "relaxed_by_dft_angstrom": {"symbols": ["Se", "Ru", "Ru", "Ru", "Ru", "Ru", "Ru", "Ru", "Ru", "Ru", "Ru", "Ru", "Ru", "Ru", "Ru", "Ru", "Ru", "Ru", "Ru", "Ru", "Ru", "Ru", "Ru", "Ru"], "cell": [[5.422, 0.0, 0.0], [2.711, 4.69559, 0.0], [0.0, 0.0, 12.819]], "positions": [[-0.248669, 0.218002, -0.005566], [6.780599, 3.865282, 2.161374], [1.369662, 2.264942, -0.005566], [5.416624, 1.562489, 2.177336], [2.688353, -0.037486, -0.005566], [4.070759, 3.887922, 2.186195], [4.00078, 2.401252, -0.005566], [2.709738, 1.534917, 2.147519], [-0.000706, -0.023168, 4.27558], [6.785178, 3.889815, 6.403934], [1.365323, 2.318184, 4.278291], [5.424962, 1.537273, 6.403934], [2.715236, -0.019744, 4.278635], [4.06336, 3.894131, 6.403934], [4.057333, 2.325395, 4.284944], [2.713502, 1.537825, 6.403934], [-0.000706, -0.023168, 8.532288], [6.780599, 3.865282, 10.646494], [1.365323, 2.318184, 8.529577], [5.416624, 1.562489, 10.630531], [2.715236, -0.019744, 8.529232], [4.070759, 3.887922, 10.621672], [4.057333, 2.325395, 8.522924], [2.709738, 1.534917, 10.660348]]}}, {"cell": "close-packed stack, one Se in layer 1 from a fault", "k_mesh": [13, 13, 5], "energy_eV": -140961.72656710038, "stress_GPa": [[0.8134, -0.1403, -0.1249], [-0.1403, 0.7126, 0.0778], [-0.1249, 0.0778, -6.0567]], "total_site_moment_bohr_magnetons": 0.0, "start_made_by": "relaxation in the learned potential PET-OMat", "start_angstrom": {"symbols": ["Se", "Ru", "Ru", "Ru", "Ru", "Ru", "Ru", "Ru", "Ru", "Ru", "Ru", "Ru", "Ru", "Ru", "Ru", "Ru", "Ru", "Ru", "Ru", "Ru", "Ru", "Ru", "Ru", "Ru"], "cell": [[5.422, 0.0, 0.0], [2.711, 4.69559, 0.0], [-1.3555, 0.782598, 12.819]], "positions": [[0.002202, 0.019353, -0.088607], [6.767425, 3.953171, 2.207269], [1.463554, 2.550577, 0.019569], [5.455997, 1.582425, 2.208017], [2.501934, 0.010872, 0.020277], [4.057576, 3.904437, 2.207822], [4.180276, 2.185935, 0.020639], [2.715744, 1.581493, 2.155497], [2.717165, 4.711658, 4.271238], [1.361843, 3.934945, 6.386561], [1.37117, 2.37378, 4.280269], [0.006901, 1.582565, 6.385837], [5.413391, 4.715372, 4.276257], [4.06954, 3.926504, 6.393332], [4.07438, 2.351367, 4.276105], [2.716159, 1.579178, 6.373666], [2.723629, 4.715028, 8.479617], [1.370089, 3.873351, 10.556725], [1.36238, 2.363949, 8.493587], [0.047565, 1.617524, 10.557442], [5.425528, 4.704996, 8.480911], [4.07316, 3.926845, 10.645376], [4.065449, 2.36698, 8.480279], [2.665997, 1.600136, 10.556318]]}, "relaxed_by_dft_angstrom": {"symbols": ["Se", "Ru", "Ru", "Ru", "Ru", "Ru", "Ru", "Ru", "Ru", "Ru", "Ru", "Ru", "Ru", "Ru", "Ru", "Ru", "Ru", "Ru", "Ru", "Ru", "Ru", "Ru", "Ru", "Ru"], "cell": [[5.422, 0.0, 0.0], [2.711, 4.69559, 0.0], [-1.3555, 0.782598, 12.819]], "positions": [[-0.007271, -0.009998, -0.048936], [6.771538, 3.96352, 2.19496], [1.45811, 2.549625, 0.017961], [5.466502, 1.583457, 2.201945], [2.469502, 0.000752, 0.013317], [4.053958, 3.898963, 2.203619], [4.199686, 2.150913, 0.012817], [2.720655, 1.582626, 2.144352], [2.720885, 4.714149, 4.26862], [1.365914, 3.935659, 6.391347], [1.379164, 2.378912, 4.270413], [0.007729, 1.58575, 6.390483], [5.411884, 4.717998, 4.260914], [4.071607, 3.930802, 6.398864], [4.075709, 2.348022, 4.265481], [2.717839, 1.579807, 6.366392], [2.725101, 4.719079, 8.476618], [1.37202, 3.885078, 10.570217], [1.361434, 2.367675, 8.512978], [0.040109, 1.634127, 10.56752], [5.424504, 4.708531, 8.485439], [4.078545, 3.938008, 10.630995], [4.061975, 2.372238, 8.485035], [2.661954, 1.596748, 10.562653]]}}, {"cell": "close-packed stack, one Se in layer 2 from a fault", "k_mesh": [13, 13, 5], "energy_eV": -140961.37706422544, "stress_GPa": [[0.3592, -0.229, -0.0722], [-0.229, 0.5446, 0.0062], [-0.0722, 0.0062, -4.8556]], "total_site_moment_bohr_magnetons": 0.0, "start_made_by": "relaxation in the learned potential PET-OMat", "start_angstrom": {"symbols": ["Ru", "Se", "Ru", "Ru", "Ru", "Ru", "Ru", "Ru", "Ru", "Ru", "Ru", "Ru", "Ru", "Ru", "Ru", "Ru", "Ru", "Ru", "Ru", "Ru", "Ru", "Ru", "Ru", "Ru"], "cell": [[5.422, 0.0, 0.0], [2.711, 4.69559, 0.0], [-1.3555, 0.782598, 12.819]], "positions": [[0.050469, 0.049378, -0.021285], [6.469192, 3.889703, 2.114797], [1.380705, 2.31045, -0.0148], [5.438442, 1.572017, 2.183134], [2.670749, 0.041073, -0.035974], [3.991262, 3.919062, 2.178276], [4.079866, 2.348108, 0.060425], [2.75143, 1.571472, 2.17893], [2.716872, 4.714126, 4.333981], [1.362373, 3.930354, 6.413747], [1.382272, 2.362077, 4.328073], [0.008522, 1.585492, 6.431984], [5.417927, 4.71317, 4.344393], [4.068475, 3.925547, 6.424728], [4.079597, 2.359968, 4.297461], [2.721815, 1.584921, 6.424997], [2.716103, 4.711342, 8.51708], [1.340321, 3.944761, 10.63847], [1.363465, 2.367347, 8.516628], [-0.017019, 1.583631, 10.693366], [5.428978, 4.710667, 8.522738], [4.091757, 3.939619, 10.636569], [4.072783, 2.364539, 8.502776], [2.711878, 1.555645, 10.640424]]}, "relaxed_by_dft_angstrom": {"symbols": ["Ru", "Se", "Ru", "Ru", "Ru", "Ru", "Ru", "Ru", "Ru", "Ru", "Ru", "Ru", "Ru", "Ru", "Ru", "Ru", "Ru", "Ru", "Ru", "Ru", "Ru", "Ru", "Ru", "Ru"], "cell": [[5.422, 0.0, 0.0], [2.711, 4.69559, 0.0], [-1.3555, 0.782598, 12.819]], "positions": [[0.038267, 0.048925, -0.014785], [6.494582, 3.847605, 2.146287], [1.3795, 2.31913, 0.003607], [5.423063, 1.563939, 2.170493], [2.670983, 0.05147, -0.012163], [4.005018, 3.908639, 2.169115], [4.081439, 2.355947, 0.032167], [2.772023, 1.580578, 2.170746], [2.720752, 4.715968, 4.322002], [1.362742, 3.929653, 6.405067], [1.380638, 2.35747, 4.304359], [0.006329, 1.585045, 6.433472], [5.411879, 4.722375, 4.331566], [4.065372, 3.926441, 6.427621], [4.083134, 2.362546, 4.304583], [2.723114, 1.589115, 6.425093], [2.711755, 4.71624, 8.52362], [1.335719, 3.946357, 10.622022], [1.357919, 2.370003, 8.518933], [-0.021266, 1.581021, 10.720356], [5.427682, 4.71294, 8.524374], [4.088734, 3.945139, 10.637434], [4.073818, 2.366208, 8.50462], [2.705038, 1.551716, 10.640329]]}}, {"cell": "close-packed stack, one Se in layer 3 from a fault", "k_mesh": [13, 13, 5], "energy_eV": -140961.04664684364, "stress_GPa": [[0.3518, 0.2072, -0.002], [0.2072, 0.5549, -0.0286], [-0.002, -0.0286, -5.2736]], "total_site_moment_bohr_magnetons": 0.0, "start_made_by": "relaxation in the learned potential PET-OMat", "start_angstrom": {"symbols": ["Ru", "Ru", "Ru", "Ru", "Ru", "Ru", "Ru", "Ru", "Se", "Ru", "Ru", "Ru", "Ru", "Ru", "Ru", "Ru", "Ru", "Ru", "Ru", "Ru", "Ru", "Ru", "Ru", "Ru"], "cell": [[5.422, 0.0, 0.0], [2.711, 4.69559, 0.0], [-1.3555, 0.782598, 12.819]], "positions": [[0.019463, -0.037227, 0.044824], [6.780336, 3.871852, 2.113328], [1.360372, 2.318801, 0.013004], [5.446843, 1.539226, 2.120642], [2.718728, -0.048683, 0.017217], [4.079913, 3.879074, 2.124102], [4.094312, 2.324515, 0.02009], [2.726181, 1.531572, 2.164879], [2.470349, 4.767809, 4.271289], [1.358613, 3.873845, 6.453785], [1.397437, 2.314621, 4.270367], [0.023327, 1.542204, 6.446973], [5.383483, 4.665428, 4.270911], [4.07925, 3.881483, 6.446268], [4.0723, 2.34132, 4.270032], [2.726539, 1.537115, 6.402194], [2.723937, 4.664345, 8.51092], [1.367181, 3.867435, 10.637769], [1.376408, 2.311698, 8.524557], [0.0235, 1.542979, 10.635885], [5.433142, 4.669666, 8.521485], [4.084771, 3.876918, 10.64378], [4.077664, 2.314057, 8.51961], [2.717847, 1.538858, 10.620334]]}, "relaxed_by_dft_angstrom": {"symbols": ["Ru", "Ru", "Ru", "Ru", "Ru", "Ru", "Ru", "Ru", "Se", "Ru", "Ru", "Ru", "Ru", "Ru", "Ru", "Ru", "Ru", "Ru", "Ru", "Ru", "Ru", "Ru", "Ru", "Ru"], "cell": [[5.422, 0.0, 0.0], [2.711, 4.69559, 0.0], [-1.3555, 0.782598, 12.819]], "positions": [[0.028575, -0.038712, 0.044046], [6.77175, 3.87652, 2.118654], [1.348029, 2.32372, 0.019332], [5.462497, 1.536597, 2.137848], [2.709015, -0.058001, 0.014828], [4.076989, 3.878211, 2.117322], [4.10078, 2.329312, 0.024377], [2.733399, 1.535684, 2.145646], [2.410151, 4.750632, 4.252822], [1.35581, 3.879564, 6.445239], [1.435274, 2.332067, 4.271539], [0.038408, 1.538437, 6.430851], [5.345398, 4.680951, 4.267663], [4.082583, 3.879479, 6.452676], [4.087621, 2.334355, 4.269023], [2.734151, 1.534487, 6.427085], [2.724486, 4.665108, 8.518722], [1.365384, 3.857197, 10.638526], [1.379954, 2.311863, 8.520759], [0.030755, 1.549083, 10.635856], [5.436334, 4.66851, 8.524827], [4.086559, 3.876632, 10.651658], [4.082626, 2.30777, 8.518061], [2.715367, 1.539445, 10.616885]]}}], "run_times": ["r²SCAN lattice constants in the DFT code (2 atoms): 54 s on 16 vCPUs (Intel Xeon).", "r²SCAN equation of state in the DFT code (2 atoms): 19 s on 16 vCPUs (AMD EPYC).", "vibrations with the learned potential PET-OMat (96 atoms): 56 s on 16 vCPUs (AMD EPYC).", "search for sites, and vibrations, with the learned potential PET-OMat (96 atoms): 59 s on 16 vCPUs (Intel Xeon).", "r²SCAN relaxation, 7 runs (24 to 96 atoms): 39 to 1,277 s each on 16 vCPUs (AMD EPYC, Intel Xeon).", "r²SCAN relaxation (24 atoms): 171 s on 60 vCPUs (AMD EPYC).", "search for states of lower symmetry with the learned potential PET-OMat (24 atoms): 21 s on 16 vCPUs (Intel Xeon)."]}